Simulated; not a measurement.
{"formula": "MgNb2O6", "space_group": "Pbcn", "property": "point defect", "of": {"defect": "Nb vacancy"}, "method": {"name": "r²SCAN supercell at one k-point, searched from several starting structures in PBEsol, corrected for its size, and set against HSE06's band edges", "program": "VASP 6.6.1, with our DFT code for the band edges and the permittivity, and pydefect 0.10.1 for the correction"}, "notes": ["Charges from +3 to −5 were calculated, in a supercell of 144 atoms whose images lie 11.4 Å apart. There, at one mean-value k-point, away from Γ, VASP relaxed 81 defect structures with PBEsol, and then, with r²SCAN, the best at each charge that the defect held. A relaxation stops, often at its first step in the second functional, once it is predicted to gain under 4 meV more in the first or 8 meV in the second, and that gain is counted. One that runs out of steps may have up to 50 meV left. The size correction (after Kumagai and Oba) uses a static permittivity of 14 to 32 by axis.", "Each charge's spin was chosen at a k-point that splits degenerate levels, and in PBEsol unless another came close there, so a higher one may be the true one. Only the nearest neighbours are listed, so longer bonds may be left out.", "The remaining notes are on the crystal's structure and ground state.", "In a wide-gap oxide of Ti, V, Nb, Ta, Mo or W, the gap in r²SCAN is typically 0 to 15% below the measured edge of absorption, by our tests."], "caution": "Some of these results are doubtful; see the notes after them.", "structure": {"cell": {"a": 14.218, "b": 5.716, "c": 5.028}, "sites": [["Mg", "4c", 0, 0.1655, 0.25], ["Nb", "8d", 0.1597, 0.3161, 0.748], ["O", "8d", 0.0793, 0.1154, 0.5904], ["O", "8d", 0.0958, 0.3948, 0.0714], ["O", "8d", 0.2444, 0.375, 0.4202]], "relaxed_in": "r²SCAN", "starting_structure": "a measured one from the Crystallography Open Database"}, "values": {"stable_charges": null, "transition_levels": null}, "ground_state": {"method": "r²SCAN", "program": "our DFT code", "energy_above_hull_meV_per_atom": 0, "magnetic_order": "none"}, "notes_on_the_results": {"notes": ["The band edges are HSE06's, by our DFT code, 5.2 eV apart. Aligned by the mean electrostatic potential, HSE06's valence-band top lies 0.74 eV below r²SCAN's, and its conduction-band bottom 0.42 eV above r²SCAN's, whose gap is 4.05 eV with the supercell's settings. Unless it is said below, a deep level stays put while those edges move, so its depth changes by that edge's shift.", "The defect's levels aren't settled, since at a charge of −1 and −5 a run didn't finish or didn't settle.", "The study goes on without counting those runs of the defect, so none of the numbers below is settled. That leaves no calculated state at a charge of −5, though one there may be stable. It may lie far lower, so any formation energy below may be far too high, and any charge beyond those that were calculated is a guess. As the Fermi level rises through the gap, the defect's charge goes from +3 to +2, then 0, then −1, then −2, then −3. (+3/+2) lies 0.14 eV above the valence-band top and 5.06 eV below the conduction-band bottom. (+2/0) lies 1.26 eV above the valence-band top and 3.94 eV below the conduction-band bottom. It takes more than one electron at once (negative U), and there the charge +1 lies 0.41 eV higher. (0/−1) lies 2.27 eV above the valence-band top and 2.93 eV below the conduction-band bottom. (−1/−2) lies 2.65 eV above the valence-band top and 2.55 eV below the conduction-band bottom. (−2/−3) lies 3.17 eV above the valence-band top and 2.03 eV below the conduction-band bottom.", "At a charge of −3, one O atom nearby moves 1.4 Å away from the site, and then has 1 O at 1.50 Å. At a charge of −2, with one unpaired electron and 90% of the atoms' spin on two O, one O atom nearby moves 1.4 Å, and then has 1 O at 1.34 Å. At a charge of −1, one O atom nearby moves 2.0 Å, into the empty site, and then has 2 O at 1.44 to 1.51 Å. At a charge of 0, with one unpaired electron and 78% of the atoms' spin on two O, one O atom nearby moves 1.9 Å, into the empty site, and then has 2 O at 1.34 to 1.37 Å. At a charge of +2, with three unpaired electrons and 94% of the atoms' spin on four O, one O atom nearby moves 1.5 Å, and then has 1 O at 1.29 Å, while 2 other O atoms move 0.8 to 0.9 Å towards the site, and 4 atoms have between them formed 2 O–O bonds of 1.27 Å.", "Formation energy, not settled: 5.52 eV with the Fermi level in mid-gap (3.19 eV at the valence-band top and −1.66 eV at the conduction-band bottom), under the conditions of growth that favour the defect most, with a chemical potential, counted from the element at 0 K, of −7.70 eV for Nb, in equilibrium with O₂ gas at 1000 K and 1 bar and solid Mg₄Nb₂O₉ from the Materials Project. Under the conditions that favour it least, it costs 7.00 eV more. Where the energy is below zero, the defect would form until it had moved the Fermi level.", "At a charge of −2 the defect can capture a hole from the valence-band top, which frees 2.65 eV. Its luminescence isn't settled, since its levels aren't, so these numbers are only for information. The atoms then rearrange, by 11.1 amu^½ Å in mass-weighted distance, and give 1.96 eV to phonons, so the emission peaks at 0.69 eV. Of that relaxation, 0.26 eV is the correction for the cell's size, mostly for the ions' polarisation beyond it. The motion and its forces are only those within the cell. An atom moves by 1.5 Å or more, so that distance is too long if a like site lies nearer. By the forces that set off that motion, the phonons' mean energy is 31 meV, and so the Huang–Rhys factor is 64. That makes the band 0.58 eV wide at half its height in the cold, and 0.79 eV at 300 K. The two states' parabolas cross 0.06 eV up, which is the classical barrier to capture without light. Any error in HSE06's gap passes into these energies.", "At a charge of −1, −3 and −5 at least one starting structure didn't settle, or rearranged the whole cell, and is left out. At a charge of −3 or above, the vacancy's holes can bond the anions around it in many ways. So further starting structures brought those anions together, or moved one towards the empty site. The most promising new structures, if any, were also relaxed in r²SCAN, and count where it finds them clearly lower. A still lower one isn't ruled out. That near the valence-band top, and at so high a charge, (+3/+2) may not lie in the gap at all, given the error of the correction for the cell's size."], "on_the_method": {"known_error": "This sort of defect wasn't checked systematically, but donors' levels deeper than 0.1 eV were 0.4 eV from measured ones on average, and anion vacancies' 0.6 eV; formation energies were 0.5 eV off for Schottky and Frenkel pairs, nearly all in halides, and a like calculation of neutral oxygen vacancies was 0.8 eV off."}}, "run_times": {"this_property": ["Our DFT code, r²SCAN single point (36 atoms, 24 k-points): 10 s on 4 vCPUs (AMD EPYC 9R45).", "Our DFT code, HSE06 single point with band energies (36 atoms, 18 k-points, bands at 6 k-points): 3.7 min on 16 vCPUs (AMD EPYC).", "Our DFT code, r²SCAN single point with band energies (36 atoms, 50 k-points, bands at 4 k-points): 7 s on 16 vCPUs (AMD EPYC).", "Our DFT code, r²SCAN DFPT Γ-point phonons, permittivity and Born charges with their ground state (36 atoms, 24 k-points, further k-points of its own for the field's response): 1.8 min on 16 vCPUs (Intel Xeon).", "pydefect, finite-size charge corrections, 86 runs: 2 to 4 s each on 4 vCPUs, summing to 3.4 min.", "Its runs, timed or not, include those on the perfect crystal, and any on an element, but not those behind its hull of competing phases."]}}